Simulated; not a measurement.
{"material": "amorphous SiO₂/largely crystalline HfO₂ with an oxide layer of 75% W and 25% Pb", "family": "dipole layers between amorphous silica and largely crystalline hafnia", "design": {"dopant": "Pb", "codopant": "W", "share": 75}, "added_cations_1e14_per_cm2": {"Pb": 1.81, "W": 5.44}, "method": "Learned potentials made this structure. NEP89 quenched the two films, and PET-MAD relaxed them, and then, with every mass set to 25 u, melted the middle of the stack at 5000 K, held it at 3200 K for 4.5 ps, cooled it to 1400 K in 9 ps and then to 100 K, and relaxed it. r²SCAN at 500 eV (PAW, Γ point, dipole correction) then relaxed it for up to 12 steps, towards 0.12 eV/Å. Atoms tagged 0 stayed where the potentials put them, and those tagged 2 moved as one body. The undoped stacks' and crystalline oxides' values were calculated beforehand in the DFT code, with the same PAW files. A threshold shift is the vacuum step of a blank, which is the same stack with a layer of HfO₂, less this stack's.", "check_against_measurements": "This method missed its check: for six elements, differences between mean shifts were 0.32 V off, where 0.25 was allowed and predicting no change gives 0.44. That supports a large change's direction, and not its size. The other quantities are unchecked. No measured shift was compared for Pb. No measured shift was compared for W.", "limits": "There is no silicon channel, gate metal or fixed charge, and the layer was put at the interface by hand. The potentials have no explicit long-range electrostatics. PET-MAD's energies favour large dipoles more than r²SCAN's do, so it probably exaggerates differences between layers. The slab's free faces can set its gap. The melt's height is fixed by an assumed volume for each oxide, which the added thickness mostly repeats.", "note": "This is one small glass. Its step scatters from glass to glass by 0.6 to 1.2 V, depending on the layer, so only the mean of many is a prediction. A state's shares are as the DFT code divides it among the atoms, and another division would give other shares.", "zero_of_the_shifts": "The blank only adds HfO₂ to HfO₂, which should shift nothing, yet its vacuum step lies 0.26 ± 0.05 V from that of the stack with no layer, for an unknown cause. So the zero of these shifts is unsure by about that much, and those from the blank were mostly more negative than the measured ones.", "threshold_shift_of_all_cells_V": {"mean": -0.523, "standard_error": 0.065, "cells": 128, "mean_from_the_stack_with_no_layer": -0.258}, "r2SCAN": {"vacuum_step_hafnia_less_silica_eV": -3.075, "slab_gap_eV": 1.777, "highest_filled_state_shares": {"O": 0.96, "Si": 0.04, "Hf": 0.01, "W": 0.0, "Pb": 0.0}, "lowest_empty_state_shares": {"O": 0.37, "Si": 0.0, "Hf": 0.07, "W": 0.55, "Pb": 0.01}, "threshold_shift_V": 1.435, "largest_force_left_eV_per_angstrom": 0.098, "dopants": {"Pb": {"effective_coordination_number": 3.03, "oxygen_bond_angstrom": 2.28, "share_of_its_oxygens_on_Si": 0.0, "share_of_its_oxygens_on_Hf": 0.17}, "W": {"effective_coordination_number": 4.22, "oxygen_bond_angstrom": 1.809, "share_of_its_oxygens_on_Si": 0.14, "share_of_its_oxygens_on_Hf": 0.5}}, "Si_O_Si_bridges": 45, "oxygens_on_one_Si": 7, "O_O_bonds": 0}, "HSE06_on_that_structure": {"vacuum_step_hafnia_less_silica_eV": -3.268, "slab_gap_eV": 2.871}, "structure_from_the_learned_potentials": {"cell_angstrom": [10.5, 10.5, 30.0], "elements": "O O Si O Si O Si O O O O Si O Si O O Si O O O O O O Si O O O O Si O O O Si Si Si O O Si O O Si O Si O O Si Si O O Si O Si Si O Si Si O O O O O O O O O O O Si O O Si Si O O Hf Hf O O O Hf Hf O O O O Hf Hf O Hf O Hf Hf O O O O O O O Hf Hf O O O O O O O O O Hf Hf O O O Hf Hf O O Hf O Hf O O O O Hf O Hf Hf O Hf Hf O O O O O Hf O Hf O O O O O O O O W Pb W W O O O O W O O O O W W O O O O O O O Pb", "tags": "0000110011101101010100000011000010000101101100111010111101000110010010101112212211121221222121112122111121111221121212222122211122211222121212211111111111111111111111111111", "positions_angstrom": [[2.664, 7.051, 7.248], [5.564, 3.476, 7.72], [6.219, 0.589, 6.75], [2.446, 10.055, 8.66], [6.103, 4.626, 12.749], [7.047, 10.428, 10.199], [6.163, 3.412, 6.219], [1.375, 8.033, 5.216], [9.286, 9.912, 12.191], [6.898, 6.748, 9.895], [0.304, 7.5, 11.915], [8.824, 4.387, 7.037], [5.479, 5.895, 11.888], [4.42, 2.37, 11.526], [7.292, 1.156, 7.862], [1.107, 5.525, 10.551], [5.41, 6.345, 5.726], [4.239, 6.916, 9.663], [6.736, 7.254, 5.417], [0.041, 9.729, 10.052], [0.376, 8.959, 7.467], [8.032, 5.595, 7.717], [9.531, 3.603, 8.278], [0.558, 3.048, 8.3], [3.46, 4.846, 8.298], [6.916, 9.828, 6.015], [7.619, 4.238, 12.361], [4.844, 0.854, 11.058], [0.179, 8.973, 5.869], [4.008, 6.889, 5.032], [3.392, 2.081, 8.32], [5.607, 4.732, 5.402], [0.551, 4.074, 10.955], [7.649, 8.38, 6.207], [3.836, 6.4, 8.176], [9.908, 4.815, 5.897], [5.872, 1.86, 5.753], [9.869, 0.559, 10.961], [5.21, 6.528, 7.324], [1.49, 7.797, 9.526], [8.314, 3.161, 11.368], [7.77, 8.082, 7.818], [5.51, 7.017, 10.686], [9.48, 6.91, 9.588], [9.162, 8.438, 5.57], [3.307, 0.58, 7.698], [8.064, 6.824, 8.79], [9.222, 1.139, 9.569], [9.458, 4.135, 10.77], [0.934, 4.253, 5.791], [5.355, 3.223, 12.513], [4.21, 3.451, 8.584], [7.633, 1.254, 9.428], [6.368, 10.294, 12.858], [1.06, 9.245, 8.913], [5.887, 10.146, 11.286], [0.987, 2.714, 5.17], [4.354, 3.329, 10.208], [1.383, 4.032, 7.321], [1.86, 5.415, 5.158], [4.829, 0.07, 7.446], [1.14, 3.087, 9.786], [7.238, 2.642, 10.205], [2.594, 0.757, 6.243], [7.766, 3.491, 6.238], [8.996, 1.809, 11.951], [0.278, 0.039, 5.362], [2.464, 6.873, 5.628], [5.428, 8.579, 11.207], [0.528, 1.597, 7.551], [0.413, 6.946, 10.349], [1.073, 1.298, 6.021], [0.938, 3.669, 12.451], [10.017, 1.749, 19.463], [8.652, 5.232, 20.85], [2.468, 8.712, 24.548], [0.998, 8.715, 23.154], [7.463, 8.707, 19.162], [8.968, 8.723, 22.947], [2.47, 1.71, 24.547], [8.787, 8.679, 20.827], [10.107, 10.431, 21.254], [7.554, 7.004, 21.07], [1.322, 10.464, 24.968], [7.596, 10.381, 21.072], [2.469, 5.208, 24.545], [10.386, 3.462, 23.432], [0.174, 0.302, 17.416], [7.722, 5.214, 24.532], [3.767, 6.961, 24.917], [5.132, 6.963, 23.442], [3.411, 1.768, 20.889], [3.766, 10.461, 24.922], [4.839, 3.445, 21.26], [10.118, 6.91, 21.248], [4.7, 6.926, 21.311], [8.969, 1.713, 22.95], [7.397, 9.387, 15.566], [1.001, 5.211, 23.149], [5.13, 10.462, 23.444], [3.535, 5.123, 20.868], [2.551, 9.936, 18.345], [4.886, 0.075, 21.166], [4.804, 5.204, 19.385], [3.714, 8.716, 22.961], [7.538, 3.466, 21.007], [2.171, 7.508, 20.407], [0.564, 3.308, 17.523], [1.05, 7.088, 17.737], [6.244, 8.714, 23.148], [5.133, 3.462, 23.441], [8.573, 1.694, 20.854], [10.076, 3.558, 21.266], [6.246, 1.711, 23.155], [10.033, 5.317, 19.277], [10.387, 6.963, 23.43], [3.574, 8.83, 20.892], [9.019, 6.966, 24.9], [6.576, 10.46, 24.966], [7.721, 8.714, 24.533], [8.972, 5.215, 22.946], [0.79, 3.486, 19.6], [1.322, 3.463, 24.968], [9.017, 10.465, 24.91], [3.718, 1.709, 22.961], [2.306, 10.452, 20.924], [0.746, 0.058, 19.468], [7.094, 1.651, 19.311], [7.724, 1.712, 24.537], [10.384, 10.465, 23.434], [3.766, 3.458, 24.917], [6.101, 6.906, 19.529], [6.235, 10.293, 19.504], [6.246, 5.214, 23.147], [6.577, 3.466, 24.963], [1.324, 6.96, 24.963], [4.882, 8.643, 19.42], [9.017, 3.464, 24.903], [1.372, 1.859, 13.07], [3.718, 5.209, 22.961], [6.151, 3.536, 19.409], [1.0, 1.714, 23.152], [6.578, 6.964, 24.961], [5.89, 6.896, 17.499], [4.87, 8.398, 14.686], [0.429, 1.884, 14.916], [9.873, 8.239, 14.562], [3.182, 2.068, 12.507], [3.01, 1.532, 16.367], [10.482, 8.887, 13.067], [8.767, 7.914, 16.678], [10.343, 1.906, 16.62], [6.468, 8.926, 14.121], [6.054, 4.854, 14.361], [1.317, 9.928, 13.517], [2.275, 3.407, 21.099], [10.345, 8.618, 19.403], [6.043, 5.335, 16.173], [6.116, 3.924, 17.286], [7.333, 5.236, 19.279], [4.278, 5.746, 15.998], [8.654, 2.134, 16.586], [0.747, 6.803, 19.405], [3.521, 0.911, 17.874], [1.955, 5.252, 19.539], [7.704, 6.058, 16.001], [0.826, 1.039, 11.445], [7.275, 7.596, 13.404], [4.472, 2.088, 19.128], [2.062, 1.769, 19.162], [5.129, 0.108, 17.656], [3.854, 7.802, 16.678]]}, "structure_after_r2SCAN": {"cell_angstrom": [10.5, 10.5, 30.0], "elements": "O O Si O Si O Si O O O O Si O Si O O Si O O O O O O Si O O O O Si O O O Si Si Si O O Si O O Si O Si O O Si Si O O Si O Si Si O Si Si O O O O O O O O O O O Si O O Si Si O O Hf Hf O O O Hf Hf O O O O Hf Hf O Hf O Hf Hf O O O O O O O Hf Hf O O O O O O O O O Hf Hf O O O Hf Hf O O Hf O Hf O O O O Hf O Hf Hf O Hf Hf O O O O O Hf O Hf O O O O O O O O W Pb W W O O O O W O O O O W W O O O O O O O Pb", "tags": "0000110011101101010100000011000010000101101100111010111101000110010010101112212211121221222121112122111121111221121212222122211122211222121212211111111111111111111111111111", "positions_angstrom": [[2.664, 7.051, 7.248], [5.564, 3.476, 7.72], [6.219, 0.589, 6.75], [2.446, 10.055, 8.66], [6.098, 4.598, 12.692], [7.106, 10.391, 10.152], [6.163, 3.412, 6.219], [1.375, 8.033, 5.216], [9.322, 9.901, 12.194], [6.915, 6.739, 9.89], [0.354, 7.492, 11.904], [8.824, 4.387, 7.037], [5.497, 5.886, 11.864], [4.438, 2.334, 11.48], [7.292, 1.156, 7.862], [1.132, 5.519, 10.52], [5.41, 6.345, 5.726], [4.243, 6.922, 9.663], [6.736, 7.254, 5.417], [0.039, 9.709, 10.05], [0.376, 8.959, 7.467], [8.032, 5.595, 7.717], [9.531, 3.603, 8.278], [0.558, 3.048, 8.3], [3.46, 4.846, 8.298], [6.916, 9.828, 6.015], [7.622, 4.19, 12.38], [4.867, 0.846, 10.924], [0.179, 8.973, 5.869], [4.008, 6.889, 5.032], [3.392, 2.081, 8.32], [5.607, 4.732, 5.402], [0.592, 4.068, 10.939], [7.649, 8.38, 6.207], [3.836, 6.4, 8.176], [9.908, 4.815, 5.897], [5.872, 1.86, 5.753], [9.906, 0.554, 10.939], [5.21, 6.528, 7.324], [1.504, 7.798, 9.518], [8.35, 3.137, 11.376], [7.77, 8.082, 7.818], [5.525, 7.014, 10.66], [9.491, 6.902, 9.584], [9.162, 8.438, 5.57], [3.307, 0.58, 7.698], [8.076, 6.824, 8.779], [9.264, 1.151, 9.555], [9.492, 4.128, 10.814], [0.934, 4.253, 5.791], [5.351, 3.191, 12.495], [4.21, 3.451, 8.584], [7.675, 1.241, 9.407], [6.4, 10.407, 12.754], [1.066, 9.241, 8.902], [5.908, 10.148, 11.193], [0.987, 2.714, 5.17], [4.355, 3.339, 10.208], [1.383, 4.032, 7.321], [1.86, 5.415, 5.158], [4.829, 0.07, 7.446], [1.155, 3.072, 9.778], [7.276, 2.61, 10.221], [2.594, 0.757, 6.243], [7.766, 3.491, 6.238], [9.057, 1.794, 11.958], [0.278, 0.039, 5.362], [2.464, 6.873, 5.628], [5.457, 8.58, 11.198], [0.528, 1.597, 7.551], [0.431, 6.936, 10.326], [1.073, 1.298, 6.021], [1.045, 3.646, 12.414], [9.971, 2.115, 19.355], [8.602, 5.596, 20.702], [2.394, 9.089, 24.404], [0.924, 9.092, 23.01], [7.434, 9.078, 19.016], [8.895, 9.1, 22.803], [2.396, 2.087, 24.403], [8.725, 9.039, 20.684], [10.038, 10.796, 21.118], [7.503, 7.368, 20.92], [1.249, 10.84, 24.824], [7.535, 10.734, 20.946], [2.396, 5.585, 24.401], [10.312, 3.838, 23.288], [0.116, 0.606, 17.348], [7.649, 5.591, 24.388], [3.694, 7.338, 24.773], [5.058, 7.34, 23.298], [3.342, 2.141, 20.751], [3.692, 10.838, 24.778], [4.771, 3.817, 21.133], [10.069, 7.271, 21.122], [4.647, 7.302, 21.173], [8.895, 2.09, 22.806], [7.437, 9.555, 15.459], [0.927, 5.588, 23.005], [5.056, 10.839, 23.3], [3.467, 5.513, 20.72], [2.549, 10.271, 18.286], [4.831, 0.443, 21.025], [4.745, 5.565, 19.259], [3.641, 9.093, 22.817], [7.484, 3.832, 20.898], [2.14, 7.836, 20.302], [0.483, 3.631, 17.376], [1.065, 7.471, 17.613], [6.171, 9.09, 23.004], [5.06, 3.838, 23.297], [8.508, 2.056, 20.717], [10.026, 3.955, 21.11], [6.173, 2.088, 23.011], [9.978, 5.726, 19.105], [10.314, 7.34, 23.286], [3.525, 9.208, 20.732], [8.946, 7.343, 24.756], [6.503, 10.837, 24.822], [7.648, 9.091, 24.389], [8.899, 5.591, 22.802], [0.737, 3.854, 19.425], [1.248, 3.84, 24.824], [8.944, 10.842, 24.766], [3.645, 2.086, 22.817], [2.243, 10.825, 20.828], [0.702, 0.421, 19.344], [7.042, 2.012, 19.2], [7.65, 2.088, 24.393], [10.31, 10.842, 23.29], [3.693, 3.835, 24.773], [6.052, 7.255, 19.356], [6.198, 10.64, 19.362], [6.173, 5.591, 23.003], [6.504, 3.843, 24.818], [1.251, 7.337, 24.819], [4.857, 9.001, 19.281], [8.943, 3.841, 24.759], [1.419, 1.829, 13.021], [3.645, 5.585, 22.817], [6.089, 3.882, 19.304], [0.927, 2.09, 23.008], [6.505, 7.341, 24.817], [5.847, 7.188, 17.354], [4.897, 8.556, 14.578], [0.384, 2.042, 14.834], [9.883, 8.236, 14.546], [3.241, 1.956, 12.489], [2.949, 1.81, 16.213], [10.514, 8.873, 13.046], [8.724, 8.052, 16.575], [10.269, 2.19, 16.504], [6.51, 9.061, 14.018], [5.992, 4.867, 14.31], [1.339, 9.935, 13.495], [2.213, 3.772, 20.942], [10.318, 8.967, 19.292], [5.973, 5.531, 16.036], [6.037, 4.171, 17.211], [7.286, 5.576, 19.147], [4.23, 5.993, 15.869], [8.579, 2.391, 16.424], [0.708, 7.18, 19.264], [3.478, 1.256, 17.741], [1.9, 5.609, 19.382], [7.614, 6.253, 15.85], [0.875, 1.024, 11.401], [7.311, 7.711, 13.339], [4.405, 2.463, 18.992], [2.015, 2.118, 19.01], [5.096, 0.49, 17.529], [3.815, 8.062, 16.505]]}, "run_times": ["melt and quench of 2 cells with the learned potential PET-MAD, 64 runs (172 atoms): 2,232 to 5,396 s each on 4 vCPUs (AMD EPYC, Intel Xeon).", "r²SCAN relaxation, 128 runs (172 atoms): 120 to 1,000 s each on 16 vCPUs (AMD EPYC, Intel Xeon).", "HSE06 single point, 4 runs (172 atoms): 479 to 562 s each on 16 vCPUs (AMD EPYC)."]}